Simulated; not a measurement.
{"formula": "Ta6PtSn", "space_group": "Pm-3", "property": "magnetic moments under pressure", "method": {"name": "r²SCAN, from cells of slightly less and more volume with the shape and atoms relaxed, at 0 K", "program": "dft", "known_error": "In our tests of r²SCAN on three strongly magnetic metals, the net moment's fall with pressure was within 12% of the measured one in two of them, but three times too small in YFe₂, and in 29 crystals whose d ln m/d ln V was 1 or more, another meta-GGA found no magnetic order in half, and typically differed by a factor of two in the rest."}, "notes": ["The values leave out spin–orbit coupling.", "The remaining notes are on the crystal's structure and ground state.", "r²SCAN puts grey tin, the reference for Sn, about 0.1 eV per atom too far below white tin, the metal (against the real difference in Mehl et al., arXiv:2010.07168). So a metal's formation energy can be about 0.1 eV too high for each Sn atom, as our fit to measured intermetallics also finds, with a wide scatter. That changes its energy above the hull only where elemental Sn is a competing phase."], "caution": "The crystal's structure or ground state is in some doubt; see the notes after the results.", "structure": {"cell": {"a": 5.229}, "sites": [["Ta", "6f", 0.2463, 0, 0.5], ["Pt", "1a", 0, 0, 0], ["Sn", "1b", 0.5, 0.5, 0.5]], "relaxed_in": "r²SCAN", "starting_structure": "a calculated one from the Open Quantum Materials Database"}, "values": {"log_moment_slope_with_log_volume": -1.47, "hydrostatic_bulk_modulus_GPa": 212}, "ground_state": {"method": "r²SCAN", "program": "dft", "energy_above_hull_meV_per_atom": 58, "magnetic_order": "ferromagnetic", "kind_of_order_is_decided_in_this_method": false}, "notes_on_the_results": {"notes": ["With 2% less and more volume (steps of 0.02 in ln V), and the shape and atoms relaxed, in the same magnetic order, the pressure changes by +4.41 and −4.06 GPa, which is a bulk modulus of 212 GPa.", "The integral of the spin density's size, which is 0.10 μB per atom, changes by +3.14% when squeezed and by −2.75% when stretched, so d ln m/d ln V is −1.47. The net moment changes by +0.025 and −0.022 μB per formula unit.", "The remaining notes are on the crystal's structure and ground state.", "The magnetic order is undecided, since the lowest states are too close to rank with confidence. DFT often gives a metal weak moments that the real one lacks, so this one's may not be real.", "The moments vanish in a run with spin–orbit coupling, so the magnetic order that is given may exist only without it."]}, "run_times": {"this_property": ["r²SCAN relaxation in a fixed cell, 3 runs (8 atoms, 686 k-points, spin-polarised, 3 steps): 9 to 20 s each on 16 vCPUs, summing to 46 s."]}}